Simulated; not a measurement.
{"formula": "Mo2SbS2", "space_group": "P2_1/m", "property": "plasma frequency and Fermi velocity", "method": {"name": "r²SCAN", "program": "The DFT code and BoltzTraP2 26.3.1", "known_error": "In our tests on 28 metals, its plasma frequencies missed the measured ones by 13% in the median and were mostly too high, most of all in the magnets Fe and FeSn, at 1.7 and 2.6 times the measured."}, "notes": ["BoltzTraP2 interpolated the bands from 270 irreducible k-points. The sums over the Fermi surface are at 300 K, without spin–orbit coupling. The plasma frequency is Drude's, unscreened. All electrons are taken to have one mean free path λ, which isn't calculated. Correlations that make electrons heavier are left out."], "structure": {"cell": {"a": 6.556, "b": 3.203, "c": 9.499, "beta": 105.71}, "sites": [["Mo", "2e", 0.1031, 0.25, 0.1128], ["Mo", "2e", 0.3397, 0.25, 0.5208], ["Sb", "2e", 0.0016, 0.25, 0.6612], ["S", "2e", 0.4724, 0.25, 0.3114], ["S", "2e", 0.7355, 0.25, 0.0053]], "relaxed_in": "r²SCAN", "starting_structure": "a measured one from the Crystallography Open Database"}, "values": {"plasma_frequency_eV": 2.67, "rms_fermi_velocity_1e5_m_per_s": 3.73, "resistivity_times_mean_free_path_1e-16_ohm_m2": 28.1, "lowest_plasma_frequency_eV": 1.28, "highest_plasma_frequency_eV": 4.02, "resistivity_times_mean_free_path_along_best_axis_1e-16_ohm_m2": 13.4, "resistivity_times_mean_free_path_along_worst_axis_1e-16_ohm_m2": 88.7}, "ground_state": {"method": "r²SCAN", "program": "dft", "energy_above_hull_meV_per_atom": 0, "magnetic_order": "none"}, "notes_on_the_results": {"notes": ["The plasma frequency is 4.02 eV along b, 1.90 at 23° from the normal to the ab plane and 1.28 at 23° from a, with a root mean square of 2.67.", "The resistivity times λ is 13.4 × 10⁻¹⁶ Ω m² along b, 47.4 at 35° from the normal to the ab plane and 88.7 at 35° from a, with a harmonic mean of 28.1."]}, "run_times": {"this_property": ["r²SCAN single point with band energies, 3 runs (10 atoms, 252 k-points): from 7 s (bands at 118 k-points) to 13 s (bands at 320 k-points) on 16 vCPUs (AMD EPYC), summing to 28 s.", "BoltzTraP2, band interpolation and Boltzmann transport, 2 runs (10 atoms): 3 s (3 bands, 118 irreducible k-points) and 3 s (4 bands, 270 irreducible k-points) on 4 vCPUs (AMD EPYC).", "Together these used 7.9 vCPU-minutes."]}}